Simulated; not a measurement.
{"formula": "Li5Hg3", "space_group": "Cmmm", "property": "optical response and colour of a metal", "method": {"name": "r²SCAN", "program": "dft", "known_error": "In our tests on 21 metals, its reflectance near 633 nm missed the measured one by 4 percentage points in the median, but by 19 to 28 in copper, TiN and AuAl₂, and in an earlier test by 38 in VN."}, "notes": ["The spectrum is that of independent particles, without local fields or spin–orbit coupling. The free electrons' damping isn't calculated, but taken as 0.1 eV. The transitions between bands are smeared by 0.1 eV, and their lifetimes, which would smooth peaks and dips, are left out.", "A reflectance is a flat surface's at normal incidence, and the colour is that of its mirror reflection in daylight. They and ε are means over polarisations. The film is free-standing and has that mean ε, and the sunlight is AM1.5G. The sphere is far smaller than the wavelength, and a value for a range is a mean over photon energy. The dip is the lowest clear local minimum from 390 to 750 nm, and its place is only rough.", "The lowest plasmon is taken as the first energy at which ε₁ rises through zero with an ε₂ under 2, or under 5 if that zero is sharp. The strongest peak of energy loss can lie far higher."], "structure": {"cell": {"a": 6.662, "b": 9.17, "c": 4.572}, "sites": [["Li", "2a", 0, 0, 0], ["Li", "4e", 0.25, 0.25, 0], ["Li", "4h", 0.2653, 0, 0.5], ["Hg", "2b", 0.5, 0, 0], ["Hg", "4j", 0, 0.2343, 0.5]], "relaxed_in": "r²SCAN", "starting_structure": "a calculated one from the Alexandria database"}, "values": {"unscreened_plasma_energy_of_free_electrons_eV": 6.49, "least_unscreened_plasma_energy_over_polarisations_eV": 6.4, "polarisation_of_plasmon_and_onset": "none, as they are those of the mean ε", "lowest_plasmon_eV": 7.1, "interband_onset_eV": null, "reflectance_percent": {"450 nm": 86, "550 nm": 85, "633 nm": 83, "650 nm": 83}, "permittivity_at_633_nm": {"ε1": -21, "ε2": 11}, "dip_in_reflectance": {"wavelength_nm": 700, "reflectance_percent": 82}, "interband_ε2": {"0.5 eV": 88, "0.75 eV": 57, "1 eV": 36, "1.25 eV": 26, "1.5 eV": 17, "2 eV": 9.5, "3 eV": 1.8, "5 eV": 1.5}, "plasmonic_quality_−ε1/ε2_at_633_nm": 1.9, "colour_CIELAB": {"L*": 94, "a*": 0, "b*": -1, "C*": 1}, "sunlight_absorbed_by_an_opaque_piece_percent": 16, "daylight_through_a_10_nm_film_percent": 33, "width_of_hyperbolic_range_eV": 0.0, "absorption_of_a_small_sphere_in_water_um2_per_um3": {"400 to 700 nm": 16, "700 to 1350 nm": 2.4}, "mean_interband_ε2_from_800_to_2500_nm": 41}, "ground_state": {"method": "r²SCAN", "program": "dft", "energy_above_hull_meV_per_atom": 6, "magnetic_order": "none"}, "notes_on_the_results": {"notes": ["The free electrons' plasma energy is 6.49 eV (6.6 along a, 6.4 along b and 6.4 along c). With the transitions between bands, the lowest plasmon lies at 7.10 eV, where the mean ε₁ rises through zero and ε₂, with the free electrons' part, is 1.7. By axis, the lowest plasmons are: 7.02 eV along a, 5.88 eV along b and 5.99 eV along c.", "Up to 8 eV, the mean ε₂ of the transitions between bands has local peaks of 2.6 at 3.8 eV and 2.3 at 6.3 eV. It is already over 1 at 0.3 eV, the lowest energy that is looked at, so no onset is given. A clear window, in which it stays under 1 just above the plasmon, is looked for only where the plasmon lies under 5 eV.", "At 633 nm, depending on the polarisation, it reflects 85% along a, 81% along b and 84% along c, a contrast of 4 points.", "Between 0.5 and 5 eV, a small sphere of it in water absorbs with its most prominent peak at 4.46 eV, where its cross-section for each volume is 191 μm² per μm³ and ε is −2.6 + 1.9i for the polarisation that absorbs most. The sphere's plasmon needs ε₁ near −3.5 and a small ε₂.", "From 5.88 eV to 6.29 eV, ε₁ is negative for one polarisation and positive for another, and that is the widest of several such stretches. But to count as hyperbolic it has to be larger in size than ε₂ in both, and no such range is 0.05 eV wide. Within that stretch it comes nearest at 6.00 eV, where ε is −0.51 + 1.9i along a, 0.24 + 2.0i along b and 0.03 + 1.8i along c.", "The remaining notes are on the crystal's structure and ground state.", "The crystal lies 6 meV per atom above another structure of this formula, one built by analogy with a form of LiMg₄Hg₃, in space group R-3m."]}, "run_times": {"this_property": ["r²SCAN single point with independent-particle optics (8 atoms, 420 k-points, 210-point k-mesh for the optics, 82 bands, k·p interpolation between the k-points): 22 s on 4 vCPUs (AMD EPYC)."]}}